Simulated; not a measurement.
{"formula": "Ba2Mg2P3", "space_group": "C2/m", "property": "Seebeck coefficient against doping and temperature", "of": {"carriers": "holes"}, "method": {"name": "Boltzmann equation at a constant relaxation time, on HSE06's bands with spin–orbit coupling, as our own script fitted them to its levels and r²SCAN's", "program": "The DFT code and BoltzTraP2 26.3.1", "known_error": "In our tests on 16 doped crystals with gaps under 1 eV in r²SCAN, it missed 66 measured coefficients by 20 μV/K in the median, and nine in ten by under 70. Our checks add no k-points between the lines that a note describes, so a value can occasionally be off by several times what they show, above all where many bands cross near an edge, as in a supercell."}, "notes": ["Each mass is that of one parabolic band with as many holes and the same conductivity or Seebeck coefficient. Those are of the holes alone, and count the undoped crystal's own among them.", "While one sign of carrier conducts, the coefficient depends on how the relaxation time changes with energy, and not on its length. The second set of values has scattering in proportion to the density of states, which in doped crystals missed measurements by more, nearly always falling short, and sometimes had the wrong sign.", "The highest power factor is sought among the dopings of 10¹⁷ to 10²¹ per cm³ that give the coefficient the carriers' own sign, and leave the Fermi level within 0.5 eV of the gap.", "Doping only moves the Fermi level in the static crystal's bands, which is crude at 10²¹ per cm³. Phonon drag and polarons are left out, and whether the crystal can be so doped or so heated isn't calculated."], "caution": "Some of these results are doubtful; see the notes after them.", "values": {"net_doping_per_cm3": [1e+18, 1e+19, 1e+20, 1e+21], "seebeck_coefficient_microvolt_per_K": {"300 K": [523, 327, 144, 8], "600 K": [596, 398, 203, 24], "900 K": [323, 428, 235, 47]}, "seebeck_coefficient_with_scattering_by_density_of_states_microvolt_per_K": {"300 K": [473, 279, 112, 13], "600 K": [560, 363, 173, 19], "900 K": [264, 399, 210, 32]}, "seebeck_coefficient_by_axis_microvolt_per_K": {"best conducting": {"300 K": [524, 328, 147, 15], "600 K": [603, 406, 211, 33], "900 K": [319, 436, 244, 51]}, "second": {"300 K": [522, 326, 138, -39], "600 K": [578, 380, 181, -38], "900 K": [415, 401, 203, -9]}, "third": {"300 K": [493, 295, 109, null], "600 K": [564, 368, 175, null], "900 K": [-130, 408, 241, 187]}}, "conductivity_over_relaxation_time_1e18_per_ohm_m_s": {"300 K": [0.034, 0.34, 3.1, 16], "600 K": [0.028, 0.28, 2.7, 15], "900 K": [0.036, 0.24, 2.2, 14]}, "conductivity_over_relaxation_time_by_axis_1e18_per_ohm_m_s": {"best conducting": {"300 K": [0.074, 0.73, 6.8, 43], "600 K": [0.063, 0.62, 6.0, 39], "900 K": [0.083, 0.54, 5.2, 36]}, "second": {"300 K": [0.027, 0.26, 2.5, 5.7], "600 K": [0.021, 0.2, 1.9, 5.4], "900 K": [0.021, 0.15, 1.4, 4.9]}, "third": {"300 K": [0.0028, 0.027, 0.21, null], "600 K": [0.0018, 0.018, 0.15, null], "900 K": [0.0037, 0.014, 0.12, 0.83]}}, "undoped_seebeck_coefficient_microvolt_per_K": {"600 K": -191, "900 K": -168}, "undoped_seebeck_coefficient_with_scattering_by_density_of_states_microvolt_per_K": {"600 K": -239, "900 K": -221}, "undoped_seebeck_coefficient_by_axis_microvolt_per_K": {"best conducting": {"600 K": -218, "900 K": -180}, "second": {"600 K": 112, "900 K": 7}, "third": {"600 K": -632, "900 K": -465}}, "undoped_conductivity_over_relaxation_time_1e18_per_ohm_m_s": {"600 K": 0.00093, "900 K": 0.03}, "undoped_conductivity_over_relaxation_time_by_axis_1e18_per_ohm_m_s": {"best conducting": {"600 K": 0.0021, "900 K": 0.071}, "second": {"600 K": 0.00047, "900 K": 0.014}, "third": {"600 K": 0.00019, "900 K": 0.0055}}, "undoped_carriers_of_each_sign_per_cm3": {"600 K": 1.3e+16, "900 K": 4.8e+17}, "fermi_level_below_the_valence_band_top_eV": {"300 K": [-0.09, -0.03, 0.04, 0.26], "600 K": [-0.25, -0.13, 0.01, 0.25], "900 K": [-0.4, -0.24, -0.05, 0.25]}, "conductivity_mass_in_electron_masses": {"300 K": [0.82, 0.83, 0.9, 1.7], "600 K": [1.0, 1.0, 1.1, 1.9], "900 K": [1.2, 1.2, 1.3, 2.0]}, "seebeck_mass_in_electron_masses": {"300 K": [1.3, 1.3, 1.2, null], "600 K": [1.1, 1.1, 1.1, 0.41], "900 K": [0.97, 0.97, 0.93, 0.52]}, "highest_power_factor_over_relaxation_time_1e10_W_per_m_K2_s": {"300 K": 6.5, "600 K": 11, "900 K": 13}, "doping_at_that_power_factor_per_cm3": {"300 K": 8e+19, "600 K": 1e+20, "900 K": 2e+20}, "seebeck_coefficient_at_that_power_factor_microvolt_per_K": {"300 K": 158, "600 K": 178, "900 K": 186}, "gap_of_these_bands_eV": 0.94}, "structure": {"cell": {"a": 16.859, "b": 4.404, "c": 12.361, "beta": 126.41}, "sites": [["Ba", "4i", 0.1146, 0, 0.4621], ["Ba", "4i", 0.2272, 0, 0.8285], ["Mg", "4i", 0.0859, 0, 0.1501], ["Mg", "4i", 0.4644, 0, 0.1821], ["P", "4i", 0.1073, 0, 0.9564], ["P", "4i", 0.3529, 0, 0.7095], ["P", "4i", 0.4385, 0, 0.3881]], "relaxed_in": "r²SCAN+rVV10", "starting_structure": "a calculated one from the Alexandria database"}, "ground_state": {"method": "r²SCAN+rVV10", "program": "dft", "energy_above_hull_meV_per_atom": 11, "magnetic_order": "none"}, "notes_on_the_results": {"notes": ["The bands are r²SCAN's, corrected by a fit to HSE06's own levels at 37 k-points. Near the edges the fit misses a point that is left out of it by about 2 meV, on average.", "The bands have a gap of 0.94 eV, against a gap of 0.59 eV in r²SCAN with spin–orbit coupling. HSE06 was made self-consistent on a thin k-mesh, which can widen a narrow gap by about 0.05 eV.", "Within 0.3 eV of their top, the valence bands have maxima at the zone-boundary point k = (1, 0, 0) (one valley). Here k is in the reciprocal axes of the conventional cell. Valleys with a barrier of under 15 meV between them count as one. Where two bands cross, the interpolation can make the crossing look like a valley.", "The sums count the calculated bands' states within 1.2 eV of the band edges, with BoltzTraP2's limit on the Fermi function's argument (fd._FD_XMAX) set to 60. For the second set, our script finds the mean squared velocity at each energy in bins of 0.005 meV, on up to eight randomly shifted k-meshes.", "BoltzTraP2 interpolated the bands from 507 k-points that symmetry leaves distinct, and misses further points near the edges by about 1 meV. The crystal's lattice planes lie up to 9.9 Å apart, so each k-point near a band edge was put on a line of 12 across the zone, at right angles to those planes. As a check, the sums were repeated with lines of half as many, and with a Fourier series that is smoother from one line to the next, each time with other random shifts. That changes the given tables of Seebeck coefficients and conductivities by 2% or less, with a coefficient's size taken as at least 86 μV/K and at most 500. The values along an axis are null wherever it conducts under 2% as well as the best, since the fit's errors of a few meV can exceed the bands' own dispersion along it. A Seebeck mass is also null where the coefficient is under 10 μV/K in size.", "The undoped crystal's own electrons and holes change the coefficient by 10 μV/K or more up to 10¹⁸ per cm³ at 900 K, and the second set's often at heavier doping and lower temperature too. Those values hang on the gap, and on giving electrons and holes the same relaxation time.", "The undoped values hang on the gap, and the coefficient above all on the assumption that electrons and holes have the same relaxation time. At 600 K they hold only for a perfect crystal, since a real one's defects can outnumber so few carriers. At 300 K so few carriers cross the gap that they aren't given.", "The values without an axis are for grains of all orientations side by side. In so low a symmetry the axes are the conductivity's principal ones, which are found anew at each doping and temperature. It can conduct under 5% as well along the third as it does at best, so the coefficient there is of little use, and a few carriers of the other sign can set it.", "The remaining notes are on the crystal's structure and ground state.", "At its size, the gap in r²SCAN+rVV10 is typically 20 to 40% too narrow, by our tests, and can be under half the real one."]}, "run_times": {"this_property": ["r²SCAN single point (14 atoms, 30 k-points): 8 s on 4 vCPUs (AMD EPYC).", "r²SCAN single point (14 atoms, 120 k-points): 7 s on 16 vCPUs (AMD EPYC).", "r²SCAN single point with band energies, 2 runs (14 atoms, 81 k-points): 8 s (bands at 34 k-points) and 13 s (bands at 139 k-points) on 16 vCPUs (AMD EPYC).", "r²SCAN+SOC single point with band energies, 5 runs (14 atoms, 60 k-points): from 14 s (bands at 7 k-points) to 52 s (bands at 95 k-points) on 16 vCPUs (AMD EPYC), summing to 2.8 min.", "Gaussian-process model of a hybrid's correction to the bands, 3 runs: 1 s each on 4 vCPUs (Intel Xeon), summing to 3 s.", "HSE06+SOC single point with band energies, 2 runs (14 atoms, 16 k-points, light settings): 1.7 min (bands at 12 k-points) and 1.9 min (bands at 18 k-points) on 16 vCPUs (AMD EPYC).", "r²SCAN+SOC single point with band energies, 2 runs (14 atoms, 60 k-points): 64 s (bands at 129 k-points) and 2.7 min (bands at 130 k-points) on 16 vCPUs (Intel Xeon).", "BoltzTraP2, band interpolation and Boltzmann transport, 3 runs (14 atoms, 8 bands): from 7 s to 10 s (both of those: 507 irreducible k-points) on 4 vCPUs (AMD EPYC), summing to 25 s.", "BoltzTraP2, band interpolation and search for valleys (14 atoms, 8 bands, 254 irreducible k-points): 4 s on 4 vCPUs (AMD EPYC).", "Together these used 2.9 vCPU-hours."]}}